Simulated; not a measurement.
{"formula": "Bi2O2(C4O4)", "space_group": "C2/m", "property": "electronic permittivity and Born charges", "method": {"name": "HSE06 perturbation theory, with the ions held, on the structure from r²SCAN+rVV10", "program": "dft", "known_error": "In our tests of HSE06 on 19 crystals without moments, the electronic permittivity was typically 2% from the measured one, and at worst 35% too low."}, "notes": ["The indices and the reflectance, at normal incidence, hold well below the gap and above the vibrations, and the polarisability is by Clausius and Mossotti's relation. A single permittivity is a mean over directions, and the single index and the reflectance follow from the mean electronic permittivity. The principal indices are listed lowest first, and the birefringence is their spread.", "Tensors have x along a and y in the plane of a and b, and a Born tensor is that of the atom at its site's listed position, with a row for each direction of the field. An element's sites are numbered in the structure's order.", "The structure's stability wasn't tested in HSE06.", "The values leave out spin–orbit coupling.", "The remaining notes are on the crystal's structure and ground state.", "Without spin–orbit coupling, a wide gap in r²SCAN+rVV10 of an oxide of Bi is typically within about 10% of the measured edge of absorption."], "values": {"electronic_permittivity": 4.19, "refractive_index": 2.05, "principal_refractive_indices": [1.858, 2.094, 2.177], "birefringence": 0.319, "reflectance_below_the_gap": 0.118, "electronic_polarisability_Å3_per_formula_unit": 20.0, "electronic_permittivity_tensor": [[3.69, 0, 0.5], [0, 4.39, 0], [0.5, 0, 4.5]], "born_charges_e": [{"site": "Bi", "mean": 4.45, "tensor": [[3.22, 0, 0.08], [0, 4.76, 0], [0.1, 0, 5.36]]}, {"site": "C", "mean": 1.04, "tensor": [[0.87, -1.67, 0.82], [-2.08, 1.23, -2.26], [0.75, -1.76, 1.0]]}, {"site": "O1", "mean": -2.52, "tensor": [[-2.1, 0, 0.24], [0, -1.0, 0], [0.26, 0, -4.46]]}, {"site": "O2", "mean": -2.0, "tensor": [[-1.43, 0.81, -0.98], [1.33, -3.1, 1.21], [-0.93, 0.99, -1.46]]}]}, "structure": {"cell": {"a": 9.633, "b": 7.889, "c": 4.295, "beta": 95.43}, "sites": [["Bi", "4i", 0.1463, 0, 0.2928], ["C", "8j", 0.0569, 0.4071, 0.1263], ["O", "4i", 0.0743, 0, 0.766], ["O", "8j", 0.1317, 0.305, 0.2895]], "relaxed_in": "r²SCAN+rVV10", "starting_structure": "a calculated one from the Open Quantum Materials Database"}, "ground_state": {"method": "r²SCAN+rVV10", "program": "dft", "energy_above_hull_meV_per_atom": 274, "magnetic_order": "none"}, "notes_on_the_results": {"notes": ["Light that passes straight through the layers has indices of 2.077 and 2.094, which differ by 0.017."]}, "run_times": {"this_property": ["HSE06 single point (12 atoms, 30 k-points): 9 s on 16 vCPUs (AMD EPYC).", "HSE06 DFPT permittivity and Born charges with their ground state (12 atoms, 30 k-points, further k-points of its own for the field's response): 52 s on 16 vCPUs (AMD EPYC).", "Together these used 16 vCPU-minutes."]}}